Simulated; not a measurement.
{"series": "dissociative adsorption, as the face changes (reaction: Si₃H₈(g) → SiH(SiH₃)₂* + H*; crystal: Ge; cover of the other sites: none)", "what_changes": "the face", "about": "These values are gathered from the members' own records, and the series may have further members that aren't given here. A pair of members is compared in the methods that have both. The methods disagree on it if two put it in opposite orders, each by more than any stated margin, and it's otherwise too close to tell if one is within that margin. Signs are counted likewise. A percentage is null where the mean size is within the margin. Agreement between methods doesn't show that they're right.", "quantities": [{"quantity": "the barrier from the lowest earlier minimum on the surface to the saddle, in eV", "methods_and_checks": ["Plane-wave PAW DFT on slabs in the DFT code, with no zero-point terms. A learned potential proposed the structures, r²SCAN+rVV10 converged them, and any other method is a single point on those. This sort of step missed our check against measurements. Against 3 measured activation energies of hydrides' and HCl's sticking on Si(001) and Ge(001), with zero-point terms added and the lowest of our mechanisms for each, r²SCAN+rVV10 was off by 0.33 eV on average (98% of their mean size), and too low in each. On the same structures the error was 0.26 eV (77%) in HSE06-D3(BJ), 0.21 eV (62%) in rev-vdW-DF2, 0.19 eV (57%) in RPBE. An apparent activation energy of sticking is only a rough measure of the saddle's energy from the gas. RPBE has no dispersion term, so can put a state that dispersion binds, as it does a large adsorbed molecule, far too high. The methods' agreement is therefore also counted without it."], "members": [{"member": "(001)-2×1, at the two atoms of one dimer (bare Ge and bare Ge)", "r²SCAN+rVV10": 0.47, "HSE06-D3(BJ)": 0.64, "rev-vdW-DF2": 0.55, "RPBE": 0.27}, {"member": "(111)-2×2 with adatoms, at an adatom and the nearest rest atom (bare Ge and bare Ge)", "r²SCAN+rVV10": 0.53, "HSE06-D3(BJ)": 0.5, "rev-vdW-DF2": 0.61, "RPBE": 0.85}], "agreement": {"margin": 0.03, "all methods but RPBE": {"on_each_member's_sign": {"agree": 2, "disagree": 0}, "on_each_pair's_order": {"agree": 0, "disagree": 1}}, "all methods": {"on_each_member's_sign": {"agree": 2, "disagree": 0}, "on_each_pair's_order": {"agree": 0, "disagree": 1}}, "HSE06-D3(BJ) against r²SCAN+rVV10": {"on_each_member's_sign": {"agree": 2, "disagree": 0}, "on_each_pair's_order": {"agree": 0, "disagree": 1}, "mean_difference": 0.07, "mean_absolute_difference_as_percent_of_the_mean_size": 20.0, "mean_absolute_difference_in_changes_between_members_as_percent_of_their_mean_size": 333.3}, "rev-vdW-DF2 against r²SCAN+rVV10": {"on_each_member's_sign": {"agree": 2, "disagree": 0}, "on_each_pair's_order": {"agree": 1, "disagree": 0}, "mean_difference": 0.08, "mean_absolute_difference_as_percent_of_the_mean_size": 16.0, "mean_absolute_difference_in_changes_between_members_as_percent_of_their_mean_size": 0.0}, "RPBE against r²SCAN+rVV10": {"on_each_member's_sign": {"agree": 2, "disagree": 0}, "on_each_pair's_order": {"agree": 1, "disagree": 0}, "mean_difference": 0.06, "mean_absolute_difference_as_percent_of_the_mean_size": 52.0, "mean_absolute_difference_in_changes_between_members_as_percent_of_their_mean_size": 866.7}}}, {"quantity": "the largest rise on the whole way from the reactants to the products, any desorption included, in eV", "methods_and_checks": ["Plane-wave PAW DFT on slabs in the DFT code, with no zero-point terms. A learned potential proposed the structures, r²SCAN+rVV10 converged them, and any other method is a single point on those. This sort of step missed our check against measurements. Against 3 measured activation energies of hydrides' and HCl's sticking on Si(001) and Ge(001), with zero-point terms added and the lowest of our mechanisms for each, r²SCAN+rVV10 was off by 0.33 eV on average (98% of their mean size), and too low in each. On the same structures the error was 0.26 eV (77%) in HSE06-D3(BJ), 0.21 eV (62%) in rev-vdW-DF2, 0.19 eV (57%) in RPBE. An apparent activation energy of sticking is only a rough measure of the saddle's energy from the gas. RPBE has no dispersion term, so can put a state that dispersion binds, as it does a large adsorbed molecule, far too high. The methods' agreement is therefore also counted without it."], "members": [{"member": "(001)-2×1, at the two atoms of one dimer (bare Ge and bare Ge)", "r²SCAN+rVV10": 0.47, "HSE06-D3(BJ)": 0.64, "rev-vdW-DF2": 0.55, "RPBE": 0.75}, {"member": "(111)-2×2 with adatoms, at an adatom and the nearest rest atom (bare Ge and bare Ge)", "r²SCAN+rVV10": 0.53, "HSE06-D3(BJ)": 0.5, "rev-vdW-DF2": 0.61, "RPBE": 1.13}], "agreement": {"margin": 0.03, "all methods but RPBE": {"on_each_member's_sign": {"agree": 2, "disagree": 0}, "on_each_pair's_order": {"agree": 0, "disagree": 1}}, "all methods": {"on_each_member's_sign": {"agree": 2, "disagree": 0}, "on_each_pair's_order": {"agree": 0, "disagree": 1}}, "HSE06-D3(BJ) against r²SCAN+rVV10": {"on_each_member's_sign": {"agree": 2, "disagree": 0}, "on_each_pair's_order": {"agree": 0, "disagree": 1}, "mean_difference": 0.07, "mean_absolute_difference_as_percent_of_the_mean_size": 20.0, "mean_absolute_difference_in_changes_between_members_as_percent_of_their_mean_size": 333.3}, "rev-vdW-DF2 against r²SCAN+rVV10": {"on_each_member's_sign": {"agree": 2, "disagree": 0}, "on_each_pair's_order": {"agree": 1, "disagree": 0}, "mean_difference": 0.08, "mean_absolute_difference_as_percent_of_the_mean_size": 16.0, "mean_absolute_difference_in_changes_between_members_as_percent_of_their_mean_size": 0.0}, "RPBE against r²SCAN+rVV10": {"on_each_member's_sign": {"agree": 2, "disagree": 0}, "on_each_pair's_order": {"agree": 1, "disagree": 0}, "mean_difference": 0.44, "mean_absolute_difference_as_percent_of_the_mean_size": 88.0, "mean_absolute_difference_in_changes_between_members_as_percent_of_their_mean_size": 533.3}}}, {"quantity": "the saddle's energy from the gas, in eV", "methods_and_checks": ["Plane-wave PAW DFT on slabs in the DFT code, with no zero-point terms. A learned potential proposed the structures, r²SCAN+rVV10 converged them, and any other method is a single point on those. This sort of step missed our check against measurements. Against 3 measured activation energies of hydrides' and HCl's sticking on Si(001) and Ge(001), with zero-point terms added and the lowest of our mechanisms for each, r²SCAN+rVV10 was off by 0.33 eV on average (98% of their mean size), and too low in each. On the same structures the error was 0.26 eV (77%) in HSE06-D3(BJ), 0.21 eV (62%) in rev-vdW-DF2, 0.19 eV (57%) in RPBE. An apparent activation energy of sticking is only a rough measure of the saddle's energy from the gas. RPBE has no dispersion term, so can put a state that dispersion binds, as it does a large adsorbed molecule, far too high. The methods' agreement is therefore also counted without it."], "members": [{"member": "(001)-2×1, at the two atoms of one dimer (bare Ge and bare Ge)", "r²SCAN+rVV10": -0.28, "HSE06-D3(BJ)": -0.42, "rev-vdW-DF2": -0.09, "RPBE": 0.75}, {"member": "(111)-2×2 with adatoms, at an adatom and the nearest rest atom (bare Ge and bare Ge)", "r²SCAN+rVV10": 0.07, "HSE06-D3(BJ)": -0.21, "rev-vdW-DF2": 0.17, "RPBE": 1.13}], "agreement": {"margin": 0.03, "all methods but RPBE": {"on_each_member's_sign": {"agree": 1, "disagree": 1}, "on_each_pair's_order": {"agree": 1, "disagree": 0}}, "all methods": {"on_each_member's_sign": {"agree": 0, "disagree": 2}, "on_each_pair's_order": {"agree": 1, "disagree": 0}}, "HSE06-D3(BJ) against r²SCAN+rVV10": {"on_each_member's_sign": {"agree": 1, "disagree": 1}, "on_each_pair's_order": {"agree": 1, "disagree": 0}, "mean_difference": -0.21, "mean_absolute_difference_as_percent_of_the_mean_size": 120.0, "mean_absolute_difference_in_changes_between_members_as_percent_of_their_mean_size": 40.0}, "rev-vdW-DF2 against r²SCAN+rVV10": {"on_each_member's_sign": {"agree": 2, "disagree": 0}, "on_each_pair's_order": {"agree": 1, "disagree": 0}, "mean_difference": 0.145, "mean_absolute_difference_as_percent_of_the_mean_size": 82.9, "mean_absolute_difference_in_changes_between_members_as_percent_of_their_mean_size": 25.7}, "RPBE against r²SCAN+rVV10": {"on_each_member's_sign": {"agree": 1, "disagree": 1}, "on_each_pair's_order": {"agree": 1, "disagree": 0}, "mean_difference": 1.04, "mean_absolute_difference_as_percent_of_the_mean_size": 597.1, "mean_absolute_difference_in_changes_between_members_as_percent_of_their_mean_size": 8.6}}}, {"quantity": "the adsorption energy, in eV", "methods_and_checks": ["Plane-wave PAW DFT on slabs in the DFT code, with no zero-point terms. A learned potential proposed the structures, r²SCAN+rVV10 converged them, and any other method is a single point on those. This sort of step missed our check against measurements. Against 3 measured activation energies of hydrides' and HCl's sticking on Si(001) and Ge(001), with zero-point terms added and the lowest of our mechanisms for each, r²SCAN+rVV10 was off by 0.33 eV on average (98% of their mean size), and too low in each. On the same structures the error was 0.26 eV (77%) in HSE06-D3(BJ), 0.21 eV (62%) in rev-vdW-DF2, 0.19 eV (57%) in RPBE. An apparent activation energy of sticking is only a rough measure of the saddle's energy from the gas. RPBE has no dispersion term, so can put a state that dispersion binds, as it does a large adsorbed molecule, far too high. The methods' agreement is therefore also counted without it."], "members": [{"member": "(001)-2×1, at the two atoms of one dimer (bare Ge and bare Ge)", "r²SCAN+rVV10": -0.75, "HSE06-D3(BJ)": -1.07, "rev-vdW-DF2": -0.63, "RPBE": 0.49}, {"member": "(111)-2×2 with adatoms, at an adatom and the nearest rest atom (bare Ge and bare Ge)", "r²SCAN+rVV10": -0.46, "HSE06-D3(BJ)": -0.71, "rev-vdW-DF2": -0.44, "RPBE": 0.28}], "agreement": {"margin": 0.03, "all methods but RPBE": {"on_each_member's_sign": {"agree": 2, "disagree": 0}, "on_each_pair's_order": {"agree": 1, "disagree": 0}}, "all methods": {"on_each_member's_sign": {"agree": 0, "disagree": 2}, "on_each_pair's_order": {"agree": 0, "disagree": 1}}, "HSE06-D3(BJ) against r²SCAN+rVV10": {"on_each_member's_sign": {"agree": 2, "disagree": 0}, "on_each_pair's_order": {"agree": 1, "disagree": 0}, "mean_difference": -0.285, "mean_absolute_difference_as_percent_of_the_mean_size": 47.1, "mean_absolute_difference_in_changes_between_members_as_percent_of_their_mean_size": 24.1}, "rev-vdW-DF2 against r²SCAN+rVV10": {"on_each_member's_sign": {"agree": 2, "disagree": 0}, "on_each_pair's_order": {"agree": 1, "disagree": 0}, "mean_difference": 0.07, "mean_absolute_difference_as_percent_of_the_mean_size": 11.6, "mean_absolute_difference_in_changes_between_members_as_percent_of_their_mean_size": 34.5}, "RPBE against r²SCAN+rVV10": {"on_each_member's_sign": {"agree": 0, "disagree": 2}, "on_each_pair's_order": {"agree": 0, "disagree": 1}, "mean_difference": 0.99, "mean_absolute_difference_as_percent_of_the_mean_size": 163.6, "mean_absolute_difference_in_changes_between_members_as_percent_of_their_mean_size": 172.4}}}, {"quantity": "the reaction energy, in eV", "methods_and_checks": ["Plane-wave PAW DFT on slabs in the DFT code, with no zero-point terms. A learned potential proposed the structures, r²SCAN+rVV10 converged them, and any other method is a single point on those. This sort of step missed our check against measurements. Against 3 measured activation energies of hydrides' and HCl's sticking on Si(001) and Ge(001), with zero-point terms added and the lowest of our mechanisms for each, r²SCAN+rVV10 was off by 0.33 eV on average (98% of their mean size), and too low in each. On the same structures the error was 0.26 eV (77%) in HSE06-D3(BJ), 0.21 eV (62%) in rev-vdW-DF2, 0.19 eV (57%) in RPBE. An apparent activation energy of sticking is only a rough measure of the saddle's energy from the gas. RPBE has no dispersion term, so can put a state that dispersion binds, as it does a large adsorbed molecule, far too high. The methods' agreement is therefore also counted without it."], "members": [{"member": "(001)-2×1, at the two atoms of one dimer (bare Ge and bare Ge)", "r²SCAN+rVV10": -2.05, "HSE06-D3(BJ)": -2.31, "rev-vdW-DF2": -1.65, "RPBE": -0.69}, {"member": "(111)-2×2 with adatoms, at an adatom and the nearest rest atom (bare Ge and bare Ge)", "r²SCAN+rVV10": -1.15, "HSE06-D3(BJ)": -1.49, "rev-vdW-DF2": -0.81, "RPBE": -0.08}], "agreement": {"margin": 0.03, "all methods but RPBE": {"on_each_member's_sign": {"agree": 2, "disagree": 0}, "on_each_pair's_order": {"agree": 1, "disagree": 0}}, "all methods": {"on_each_member's_sign": {"agree": 2, "disagree": 0}, "on_each_pair's_order": {"agree": 1, "disagree": 0}}, "HSE06-D3(BJ) against r²SCAN+rVV10": {"on_each_member's_sign": {"agree": 2, "disagree": 0}, "on_each_pair's_order": {"agree": 1, "disagree": 0}, "mean_difference": -0.3, "mean_absolute_difference_as_percent_of_the_mean_size": 18.8, "mean_absolute_difference_in_changes_between_members_as_percent_of_their_mean_size": 8.9}, "rev-vdW-DF2 against r²SCAN+rVV10": {"on_each_member's_sign": {"agree": 2, "disagree": 0}, "on_each_pair's_order": {"agree": 1, "disagree": 0}, "mean_difference": 0.37, "mean_absolute_difference_as_percent_of_the_mean_size": 23.1, "mean_absolute_difference_in_changes_between_members_as_percent_of_their_mean_size": 6.7}, "RPBE against r²SCAN+rVV10": {"on_each_member's_sign": {"agree": 2, "disagree": 0}, "on_each_pair's_order": {"agree": 1, "disagree": 0}, "mean_difference": 1.21, "mean_absolute_difference_as_percent_of_the_mean_size": 75.9, "mean_absolute_difference_in_changes_between_members_as_percent_of_their_mean_size": 32.2}}}]}